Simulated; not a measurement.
{"formula": "MgPd3Sb", "space_group": "P2/m", "property": "plasma frequency and Fermi velocity", "method": {"name": "r²SCAN", "program": "The DFT code and BoltzTraP2 26.3.1", "known_error": "In our tests on 28 metals, its plasma frequencies missed the measured ones by 13% in the median and were mostly too high, most of all in the magnets Fe and FeSn, at 1.7 and 2.6 times the measured."}, "notes": ["BoltzTraP2 interpolated the bands from 6526 irreducible k-points. The sums over the Fermi surface are at 300 K, without spin–orbit coupling. The plasma frequency is Drude's, unscreened. All electrons are taken to have one mean free path λ, which isn't calculated. Correlations that make electrons heavier are left out."], "structure": {"cell": {"a": 5.449, "b": 4.145, "c": 8.433, "beta": 107.45}, "sites": [["Mg", "2m", 0.1724, 0, 0.8466], ["Pd", "1b", 0, 0.5, 0], ["Pd", "1e", 0.5, 0.5, 0], ["Pd", "2m", 0.3315, 0, 0.1836], ["Pd", "2n", 0.0936, 0.5, 0.3488], ["Sb", "2n", 0.4089, 0.5, 0.6626]], "relaxed_in": "r²SCAN", "starting_structure": "a calculated one from the Alexandria database"}, "values": {"plasma_frequency_eV": 4.1, "rms_fermi_velocity_1e5_m_per_s": 5.86, "resistivity_times_mean_free_path_1e-16_ohm_m2": 18.4, "lowest_plasma_frequency_eV": 3.49, "highest_plasma_frequency_eV": 4.87, "resistivity_times_mean_free_path_along_best_axis_1e-16_ohm_m2": 13.4, "resistivity_times_mean_free_path_along_worst_axis_1e-16_ohm_m2": 23.4}, "ground_state": {"method": "r²SCAN", "program": "dft", "energy_above_hull_meV_per_atom": 87, "magnetic_order": "none"}, "notes_on_the_results": {"notes": ["The plasma frequency is 4.87 eV along b, 3.82 at 11° from [101] and 3.49 at 14° from [10−1], with a root mean square of 4.10. On their own k-mesh, these sums have 0.34 states per eV and atom at the Fermi level.", "The resistivity times λ is 13.4 × 10⁻¹⁶ Ω m² along b, 21.9 at 3° from the normal to the ab plane and 23.4 at 3° from a, with a harmonic mean of 18.4."]}, "run_times": {"this_property": ["r²SCAN single point with band energies, 15 runs (10 atoms, 240 k-points): from 8 s (bands at 118 k-points) to 51 s (bands at 1,116 k-points) on 16 vCPUs, summing to 8.0 min.", "BoltzTraP2, band interpolation and Boltzmann transport, 4 runs (10 atoms, 5 bands): from 6 s (118 irreducible k-points) to 28 s (2,232 irreducible k-points) on 4 vCPUs (AMD EPYC), summing to 50 s.", "BoltzTraP2, band interpolation and Boltzmann transport (10 atoms, 5 bands, 6,526 irreducible k-points): 1.8 min on 32 vCPUs (Intel Xeon).", "Together these used 3.1 vCPU-hours."]}}